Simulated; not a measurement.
{"formula": "KEuSiS4", "space_group": "P2_1", "property": "relaxed structure and ground state", "method": {"name": "BLYP", "program": "dft", "in_general": "The crystal is relaxed with density functional theory in a plane-wave PAW code, using BLYP, a GGA functional, with spin. DFT starts from a learned potential's guess (PET-MAD or PET-OMat) where that lies near the starting structure, and from the starting structure too where the guess goes far. A few collinear magnetic orders are tried wherever a moment survives, and the relaxation keeps the starting symmetry unless such an order lowers it. All this is at 0 K, for perfectly ordered crystals, without zero-point energy, spin–orbit coupling, a Hubbard U or long-range dispersion forces.", "caveats": ["The ground state's runs didn't search the filling of the open d or f shell, so a state of lower energy, perhaps with a gap, may have been missed."]}, "notes": ["Eu's 4f electrons are in the valence. Functionals often place such levels poorly, and we haven't tested BLYP on them."], "caution": "Some of these results are doubtful; see the notes after them.", "values": {"volume_Å3_per_atom": 28.71, "density_g_per_cm3": 2.87, "formation_energy_eV_per_atom": -1.339, "band_gap_eV": 0.0, "magnetic_order": "ferromagnetic", "net_spin_moment_μB_per_formula_unit": 6.0, "largest_atomic_spin_moment_μB": 6.41}, "structure": {"cell": {"a": 6.799, "b": 6.936, "c": 8.86, "beta": 105.88}, "sites": [["K", "2a", 0.2269, 0, 0.4317], ["Eu", "2a", 0.2685, 0.0355, 0.9455], ["Si", "2a", 0.2743, 0.4842, 0.1781], ["S", "2a", 0.0853, 0.4273, 0.9441], ["S", "2a", 0.0781, 0.483, 0.3293], ["S", "2a", 0.4957, 0.7627, 0.7743], ["S", "2a", 0.4509, 0.7456, 0.1977]], "relaxed_in": "BLYP", "starting_structure": "a measured one from the Crystallography Open Database", "before_relaxation": {"space_group": "P2_1", "cell": {"a": 6.426, "b": 6.582, "c": 8.566, "beta": 107.83}, "sites": [["K", "2a", 0.2251, 0, 0.434], ["Eu", "2a", 0.2701, 0.02, 0.9493], ["Si", "2a", 0.2835, 0.4871, 0.18], ["S", "2a", 0.0858, 0.441, 0.9343], ["S", "2a", 0.0884, 0.4863, 0.3355], ["S", "2a", 0.4795, 0.751, 0.7733], ["S", "2a", 0.4811, 0.7504, 0.2095]]}}, "measured": ["Measured at 170 K: a = 6.426 Å, b = 6.582 Å, c = 8.566 Å and β = 107.83° (Evenson and Dorhout, Inorganic Chemistry, 2001; COD 4319634). The relaxed volume is 16.5% larger. In the measured cell, the relaxed fractional coordinates put every atom within 0.20 Å of its measured place."], "notes_on_the_results": {"notes": ["Relaxed KEuSiS₄: space group P2_1, 14 atoms in the primitive cell, 28.71 Å³ per atom, 2.87 g/cm³", "Neighbours: K has 8 S at 3.35 to 3.81 Å. Eu has 7 S at 2.91 to 3.09 Å. Si has 4 S (1 at 2.13, 1 at 2.15 and 2 at 2.16 Å) [SiS₄ tetrahedron, angles 103 to 115°]. S1 has 1 Si at 2.16 Å, 2 Eu at 2.93 and 2.99 Å and 1 K at 3.46 Å. S2 has 1 Si at 2.13 Å, 1 Eu at 2.91 Å and 3 K (1 at 3.35, 1 at 3.55 and 1 at 3.77 Å). S3 has 1 Si at 2.15 Å, 2 Eu at 3.01 and 3.09 Å and 2 K at 3.48 and 3.50 Å. S4 has 1 Si at 2.16 Å, 2 Eu at 2.95 and 3.01 Å and 2 K at 3.39 and 3.81 Å. The shortest Eu–Si distance is 3.57 Å.", "Formation energy: −1.339 eV per atom, from bcc K (space group Im-3m), bcc Eu (space group Im-3m, antiferromagnetic in BLYP), Si (space group Fd-3m) and orthorhombic S₈ (space group Fddd).", "Magnetism: undecided, since the lowest states are too close to rank with confidence. One has opposed spins and no net moment, and the results here are for another, which is ferromagnetic, with a net moment of 6.00 μB per formula unit (μ₀M = 0.348 T). The moments within atomic spheres, whose radii are about 0.4 of each atom's shortest bond and so grow with it, are Eu 6.41, S1 −0.09, S2 −0.07, S3 −0.06, S4 −0.07 μB.", "This is the lowest state found from 15 collinear starts. On the structure relaxed from parallel spins, rougher runs with fewer k-points give the states these energies in meV per Eu, by the share of Eu–Eu pairs that are opposed: parallel, 0; none at 4.60 Å, none at 5.31 Å, none at 6.80 Å and all at 8.48 Å, +0.3; half at 4.60 Å, half at 5.31 Å, none at 6.80 Å and half at 8.48 Å, +9.1; all at 4.60 Å, none at 5.31 Å, all at 6.80 Å and none at 8.48 Å, +11.6. With the full k-points, and relaxed only where that promised a gain, the best other state lies 0.3 meV per Eu higher. The list leaves out further states, from +12.0 up.", "Band gap (BLYP): none, or under 0.05 eV, as the valence and conduction bands touch or nearly do. The density of states at the Fermi level, averaged over about 0.1 eV, is 0.53 per eV per atom. Its spin polarisation is 100%, in favour of the majority spin. It is a half-metal: the minority spin has a gap of 3.57 eV, with the Fermi level 0.22 eV above the gap's lower edge."]}, "run_times": {"this_calculation": ["BLYP single point, 4 runs (14 atoms, spin-polarised): from 32 s (24 k-points) to 44 s (96 k-points, light settings) on 4 vCPUs (Intel Xeon), summing to 2.7 min.", "BLYP single point, 20 runs (spin-polarised): from 9 s (14 atoms, 96 k-points, light settings) to 3.2 min (28 atoms, 120 k-points) on 16 vCPUs, summing to 12 min.", "BLYP relaxation (14 atoms, 120 k-points, spin-polarised, 6 steps): 1.8 min on 16 vCPUs (Intel Xeon).", "BLYP single point with band energies, 2 runs (14 atoms, 240 k-points, spin-polarised): 82 s (bands at 46 k-points) and 1.9 min (bands at 182 k-points) on 16 vCPUs (Intel Xeon).", "Together these used 4.8 vCPU-hours."]}}